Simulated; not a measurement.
{"formula": "Cs2TiBr2F4", "space_group": "I4/mmm", "property": "spin–orbit splittings at the band edges", "method": {"name": "r²SCAN with spin–orbit coupling", "program": "dft", "known_error": "In our tests on 11 semiconductors with no atom heavier than tellurium, r²SCAN's split-off energies were typically 5% under the measured ones (in Carrier and Wei, arXiv:cond-mat/0403409), while its gaps are usually too narrow, and its spin splittings have had only one test against measurement (Sakano et al., arXiv:1205.3005)."}, "notes": ["The bands, and so the gap, were made self-consistent with spin–orbit coupling, with no atom moved.", "The crystal has an inversion, which with time reversal keeps every level twofold, so no band's spins are split.", "Coordinates of k are in the reciprocal axes of the conventional cell.", "The remaining notes are on the crystal's structure and ground state.", "The gap of a halide in r²SCAN+rVV10 is typically 25 to 35% too narrow, by our tests."], "caution": "Some of these results are doubtful; see the notes after them.", "structure": {"cell": {"a": 7.096, "c": 8.634}, "sites": [["Cs", "4d", 0, 0.5, 0.25], ["Ti", "2a", 0, 0, 0], ["Br", "4e", 0, 0, 0.2954], ["F", "8h", 0.185, 0.185, 0]], "relaxed_in": "r²SCAN+rVV10", "starting_structure": "a calculated one from the Alexandria database"}, "values": {"r²SCAN_gap_without_the_coupling_eV": 3.04, "r²SCAN_gap_with_the_coupling_eV": 2.94, "valence_top_at": "Γ", "conduction_bottom_at": "zone-boundary point k = (0.5, 0.5, 0)", "valence_spin_splitting_meV": 0, "valence_spin_splitting_coefficient_α_eV_Å": 0, "conduction_spin_splitting_meV": 0, "conduction_spin_splitting_coefficient_α_eV_Å": 0}, "ground_state": {"method": "r²SCAN+rVV10", "program": "dft", "energy_above_hull_meV_per_atom": 34, "magnetic_order": "none"}, "notes_on_the_results": {"notes": ["Without the coupling, the valence edge at Γ has three levels within 12 meV. With it, the second pair of levels there lies 20 meV lower than the first, and the third 214 meV lower. The closest fit to one threefold level has a split-off energy of 204 meV. That doesn't count as a value, since without the coupling another level lies only 274 meV beyond them, and may be among those pairs.", "Without the coupling, the conduction edge isn't a threefold level that lies clear of the other bands, so it gets no split-off energy."]}, "run_times": {"this_property": ["r²SCAN single point, 2 runs (9 atoms): 8 s (75 k-points) and 15 s (192 k-points) on 4 vCPUs (Intel Xeon).", "r²SCAN single point with band energies, 2 runs (9 atoms, 75 k-points): 9 s (bands at 14 k-points) and 14 s (bands at 36 k-points) on 4 vCPUs (Intel Xeon).", "r²SCAN+SOC single point with band energies (9 atoms, 75 k-points, with a search for the band edges over many further k-points): 10 s on 16 vCPUs (Intel Xeon).", "Together these used 5.7 vCPU-minutes."]}}